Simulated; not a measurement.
{"formula": "Y5Zn4In", "space_group": "P4/mmm", "property": "optical response and colour of a metal", "method": {"name": "r²SCAN", "program": "dft", "known_error": "In our tests on 21 metals, its reflectance near 633 nm missed the measured one by 4 percentage points in the median, but by 19 to 28 in copper, TiN and AuAl₂, and in an earlier test by 38 in VN."}, "notes": ["The spectrum is that of independent particles, without local fields or spin–orbit coupling. The free electrons' damping isn't calculated, but taken as 0.1 eV. The transitions between bands are smeared by 0.1 eV, and their lifetimes, which would smooth peaks and dips, are left out.", "A reflectance is a flat surface's at normal incidence, and the colour is that of its mirror reflection in daylight. They and ε are means over polarisations. The film is free-standing and has that mean ε, and the sunlight is AM1.5G. The sphere is far smaller than the wavelength, and a value for a range is a mean over photon energy.", "The lowest plasmon is taken as the first energy at which ε₁ rises through zero with an ε₂ under 2, or under 5 if that zero is sharp. The strongest peak of energy loss can lie far higher. Over 8 eV ε₁ often grazes zero, so the plasmon can be many eV wide, and another zero could have counted. Its energy hasn't been tested against measurement."], "values": {"unscreened_plasma_energy_of_free_electrons_eV": 3.52, "least_unscreened_plasma_energy_over_polarisations_eV": 2.59, "polarisation_of_plasmon_and_onset": "across c", "lowest_plasmon_eV": 12.64, "interband_onset_eV": null, "reflectance_percent": {"450 nm": 52, "550 nm": 52, "633 nm": 52, "650 nm": 53}, "permittivity_at_633_nm": {"ε1": 1.8, "ε2": 20}, "interband_ε2": {"0.5 eV": 27, "0.75 eV": 10, "1 eV": 15, "1.25 eV": 22, "1.5 eV": 23, "2 eV": 20, "3 eV": 14, "5 eV": 5.0}, "colour_CIELAB": {"L*": 77, "a*": 1, "b*": 0, "C*": 1}, "sunlight_absorbed_by_an_opaque_piece_percent": 46, "daylight_through_a_10_nm_film_percent": 24, "width_of_hyperbolic_range_eV": 0.0, "absorption_of_a_small_sphere_in_water_um2_per_um3": {"400 to 700 nm": 15, "700 to 1350 nm": 5.3}, "mean_interband_ε2_from_800_to_2500_nm": 18}, "structure": {"cell": {"a": 3.582, "c": 18.237}, "sites": [["Y", "1a", 0, 0, 0], ["Y", "2g", 0, 0, 0.1942], ["Y", "2g", 0, 0, 0.3875], ["Zn", "2h", 0.5, 0.5, 0.0982], ["Zn", "2h", 0.5, 0.5, 0.2896], ["In", "1d", 0.5, 0.5, 0.5]], "relaxed_in": "r²SCAN", "starting_structure": "a calculated one from the Alexandria database"}, "ground_state": {"method": "r²SCAN", "program": "dft", "energy_above_hull_meV_per_atom": 9, "magnetic_order": "none"}, "notes_on_the_results": {"notes": ["The free electrons' plasma energy is 3.52 eV (3.9 across c and 2.6 along c). The plasmon is given for light polarised across c, where the crystal conducts best. That polarisation's ε₁ first rises through zero at 0.86 eV, but with an ε₂ of 12 that is too damped to count as a plasmon. The lowest zero that is sharp, or has little loss, is the plasmon at 12.64 eV.", "Up to 8 eV, the mean ε₂ of the transitions between bands has local peaks of 23 at 1.4 eV and 6.4 at 6.4 eV. For light polarised across c, the ε₂ of the transitions between bands is already over 1 at 0.3 eV, the lowest energy that is looked at, so no onset is given. A clear window, in which it stays under 1 just above the plasmon, is looked for only where the plasmon lies under 5 eV.", "The absorption of a small sphere of it in water has no strong, clear peak between 0.5 and 5 eV, but rises to 100 μm² per μm³ by 5 eV. The sphere's plasmon needs ε₁ near −3.5 and a small ε₂.", "From 2.25 eV to 2.63 eV, ε₁ is negative for one polarisation and positive for another. But to count as hyperbolic it has to be larger in size than ε₂ in both, and no such range is 0.05 eV wide. Within that stretch it comes nearest at 2.34 eV, where ε is 0.65 + 18i across c and −0.74 + 18i along c."]}, "run_times": {"this_property": ["r²SCAN single point with independent-particle optics (10 atoms, 288 k-points, 152 bands, k·p interpolation between the k-points): 1.8 min on 4 vCPUs (AMD EPYC)."]}}